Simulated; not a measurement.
{"formula": "LaRhAl", "space_group": "Pbcm", "property": "relaxed structure and formation energy", "method": {"name": "r²SCAN", "program": "dft", "known_error": "On alloys and other crystals with few anions or none in our tests, it missed measured formation enthalpies by 0.05 eV per atom and volumes by 1.5% on average. Its competing phases and elements may have used any of our builds. Put on one zero, their energies agreed within 0.13 meV per atom in nine of ten, but about one magnetic run in fifty ended in another state."}, "notes": ["The hull is built from a list of measured and predicted phases of these elements, in the same method. Most of those were relaxed by a learned potential and then loosely by DFT, which in a few left the potential's cell as it was.", "In our tests the cohesive energies of 22 transition metals missed by 0.4 eV per atom on average, and a compound carries its elements' errors in proportion.", "The states at the Fermi level are averaged over about 0.1 eV.", "The formation energy is relative to double hcp La, fcc Rh and fcc Al."], "structure": {"cell": {"a": 5.794, "b": 7.844, "c": 5.657}, "sites": [["La", "4d", 0.1469, 0.0885, 0.25], ["Rh", "4d", 0.3518, 0.476, 0.25], ["Al", "4c", 0.5939, 0.25, 0]], "relaxed_in": "r²SCAN", "before_relaxation": {"source": "a calculated one from the Alexandria database", "space_group": "Pbcm", "cell": {"a": 5.769, "b": 7.878, "c": 5.682}, "sites": [["La", "4d", 0.1448, 0.0927, 0.25], ["Rh", "4d", 0.3539, 0.4738, 0.25], ["Al", "4c", 0.6011, 0.25, 0]]}}, "values": {"formation_energy_eV_per_atom": -0.844, "energy_above_hull_meV_per_atom": 20, "cohesive_energy_eV_per_atom": 5.17, "band_gap_eV": 0.0, "states_at_fermi_level_per_eV_per_atom": 0.48, "unenhanced_sommerfeld_coefficient_mJ_per_K2_per_mol_of_atoms": 1.14, "density_g_per_cm3": 6.94, "volume_Å3_per_atom": 21.42, "magnetic_order": "none", "dimensions_of_bonding": 3, "is_polar": false, "nearest_neighbours_Å": {"Rh–Al": 2.59, "La–Rh": 3.02}, "neighbours": {"La": "5 Rh at 3.02 to 3.26 Å, 6 Al (2 at 3.21, 2 at 3.36 and 2 at 3.72 Å) and 4 La (2 at 3.58 and 2 at 3.80 Å)", "Rh": "4 Al (2 at 2.59 and 2 at 2.67 Å) and 5 La at 3.02 to 3.26 Å", "Al": "4 Rh (2 at 2.59 and 2 at 2.67 Å), 2 Al at 2.83 Å and 6 La (2 at 3.21, 2 at 3.36 and 2 at 3.72 Å)"}, "shortest_distances_of_other_pairs_Å": {"Rh–Rh": 3.33}, "lowest_mixture_of_other_formulas": [{"formula": "La3Rh3Al4", "space_group": "Pnma", "share_of_atoms": 0.667, "formation_energy_eV_per_atom": -0.857, "structure_is_from": "OQMD"}, {"formula": "La2Rh2Al", "space_group": "C2/c", "share_of_atoms": 0.333, "formation_energy_eV_per_atom": -0.843, "structure_is_from": "Alexandria"}], "energy_above_that_mixture_meV_per_atom": 8}, "notes_on_the_results": {"notes": ["DFT reaches this structure both by itself and after a learned potential has taken the relaxation's first steps. No distortion of lower symmetry was looked for, except any that an order of spins or orbitals brings, so the crystal may be unstable against one.", "The crystal lies 20 meV per atom above another structure of this formula, one from the Materials Project in space group Pnma. That structure has a formation energy of −0.864 eV per atom and 21.0 Å³ per atom, and is listed with 24 atoms in its primitive cell. On its own mesh of k-points, that structure's gap is zero in r²SCAN.", "No lower state came from starting with parallel or opposed spins."]}, "run_times": {"relaxation_and_ground_state": ["The learned potential PET-MAD, first guess at the structure, which DFT may not use (12 atoms): 18 s on 4 vCPUs (AMD EPYC).", "r²SCAN single point, 9 runs (12 atoms): from 21 s (160 k-points, light settings) to 61 s (144 k-points, spin-polarised, light settings) on 4 vCPUs (Intel Xeon), summing to 6.1 min.", "r²SCAN single point, 4 runs: from 9 s (12 atoms, 350 k-points) to 24 s (24 atoms, 80 k-points, spin-polarised, light settings) on 16 vCPUs (Intel Xeon), summing to 65 s.", "r²SCAN relaxation (12 atoms, 150 k-points, 8 steps): 29 s on 16 vCPUs (Intel Xeon).", "r²SCAN relaxation (12 atoms, 72 k-points, 3 steps): 14 s on 4 vCPUs (Intel Xeon).", "r²SCAN single point with band energies (12 atoms, 200 k-points, bands at 148 k-points): 15 s on 16 vCPUs (Intel Xeon).", "Together these used 56 vCPU-minutes."]}}